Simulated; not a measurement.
{"formula": "Ca2In5Sn5", "space_group": "P-1", "property": "orbital make-up of the electronic states", "method": {"name": "r²SCAN, with Löwdin's projections of the states", "program": "our DFT code", "known_error": "In our tests on 61 crystals, our DFT code and VASP agreed within 0.05 eV on a centre and 1 point on a share nine times in ten, but another choice of orbitals often changes a share by 10 to 60% of itself, and typically moves a centre by 0.1 eV, or by 0.3 for an early metal's d and 0.7 for a metal's p."}, "notes": ["Our DFT code projects the states on free atoms' orbitals, made orthogonal by Löwdin's method, and our own script averages over energy, so counts and shares are approximate.", "A shell's centre is the mean energy of the middle 80% of its filled states, over all its element's atoms, and its marks are the means around their 10% and 90% points. Its count includes its share of the bonds, so a formally empty shell has one too.", "Energies are from the Fermi level, and states are counted down to −17 eV. A shell may have gaps between its marks, so its centre is a mean and needn't be a level. Weight in a distant band can pull a mark far out, and the centre too.", "Densities of states are of both spins, and are converged to about 5%, except beside narrow peaks and in dips. Those at the Fermi level are averaged over about 0.1 eV, so beside a steep edge they take in its tail.", "The rest of the states lies in shells that aren't named, such as most elements' outer s, or in no orbital, as between the atoms. Most metals' empty p shells aren't projected on, so their neighbours' counts and shares take in part of that weight.", "The empty d shell of Ca is projected on for the shares, and not for the counts.", "The d shell of Ca is wide enough to take in part of the neighbours' states, so its weight at the Fermi level can be too high.", "These states are calculated without spin–orbit coupling, which would split In 5p and Sn 5p.", "The remaining notes are on the crystal's structure and ground state.", "The crystal's structure is within 0.1 Å of space group C2/m.", "r²SCAN puts grey tin, the reference for Sn, about 0.1 eV per atom too far below white tin, the metal (against the real difference in Mehl et al., arXiv:2010.07168). So a metal's formation energy can be about 0.1 eV too high for each Sn atom, as our fit to measured intermetallics also finds, with a wide scatter. That changes its energy above the hull only where elemental Sn is a competing phase."], "caution": "The crystal's structure or ground state is in some doubt; see the notes after the results.", "structure": {"cell": {"a": 4.465, "b": 6.962, "c": 11.749, "alpha": 73.63, "beta": 79.12, "gamma": 71.56}, "sites": [["Ca", "2i", 0.0616, 0.621, 0.2559], ["In", "1a", 0, 0, 0], ["In", "2i", 0.1635, 0.172, 0.4998], ["In", "2i", 0.2621, 0.7744, 0.7019], ["Sn", "1h", 0.5, 0.5, 0.5], ["Sn", "2i", 0.3294, 0.3717, 0.9685], ["Sn", "2i", 0.3883, 1.0267, 0.1943]], "relaxed_in": "r²SCAN", "starting_structure": "a calculated one from the Alexandria database"}, "values": {"filled_shells": {"In 5s": {"electrons_per_atom": 1.3, "centre_eV": -5.04, "lower_mark_eV": -8.8, "upper_mark_eV": -1.3}, "In 5p": {"electrons_per_atom": 2.0, "centre_eV": -3.42, "lower_mark_eV": -8.4, "upper_mark_eV": -0.6}, "Sn 5s": {"electrons_per_atom": 1.5, "centre_eV": -6.87, "lower_mark_eV": -9.6, "upper_mark_eV": -2.3}, "Sn 5p": {"electrons_per_atom": 2.7, "centre_eV": -2.7, "lower_mark_eV": -6.9, "upper_mark_eV": -0.6}}, "states_at_the_fermi_level_per_eV_per_atom": 0.44, "mean_states_per_eV_per_atom_in_ranges_from_the_fermi_level": {"−1.5 to 0 eV": 0.48, "−0.3 to 0 eV": 0.4, "0 to 0.3 eV": 0.46, "0 to 1.5 eV": 0.44}, "shares_at_the_fermi_level_percent": {"Sn 5p": 37, "In 5p": 30, "Ca 3d": 12, "In 5s": 9, "Sn 5s": 7, "the rest": 4}, "states_at_the_fermi_level_per_eV_per_atom_of_its_element": {"Ca 3d": 0.31, "In 5s": 0.098, "In 5p": 0.32, "Sn 5s": 0.072, "Sn 5p": 0.39}}, "ground_state": {"method": "r²SCAN", "program": "our DFT code", "energy_above_hull_meV_per_atom": 82, "magnetic_order": "none"}, "notes_on_the_results": {"notes": ["Within 1.5 eV of the Fermi level the density of states, per eV and atom and averaged over about 0.1 eV, is highest (0.55) at −1.40 eV. Within 1.5 eV of the Fermi level it is lowest (0.38) at −0.20 eV.", "The remaining notes are on the crystal's structure and ground state.", "The crystal's relaxation moved far from the starting structure."]}, "run_times": {"this_property": ["Our DFT code, r²SCAN single point with density of states, 2 runs (12 atoms, 216 k-points, 960-point k-mesh for the density of states): 65 s to 2.0 min each on 16 vCPUs.", "Of these, the runs added for the analysis of the shells (methods run: r²SCAN) used 17 vCPU-minutes.", "Of these, the runs added for the analysis of the Fermi level (methods run: r²SCAN) used 32 vCPU-minutes.", "A calculation may also rest on runs that weren't added for it."]}}